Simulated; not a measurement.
{"formula": "LaPdBi", "space_group": "F-43m", "property": "the elastic constants, and the bulk, shear and Young's moduli", "method": {"name": "small strains, starting from the crystal as relaxed in optB86b-vdW", "program": "VASP 6.6.1", "run_in": "optB86b-vdW", "as_run": ["VASP strained the relaxed crystal, in optB86b-vdW."], "in_general": "The cell is strained slightly along each independent direction, its atoms are relaxed, and the elastic constants are read from the stresses, in the ground state's own method and magnetic order. The moduli are Hill's means for a dense polycrystal at 0 K. They say how a perfect crystal gives at first, and nothing of when it yields or breaks. Our DFT code, VASP or ABINIT gives the forces and stresses, and our own scripts fit the constants to them. Outside our DFT code they also relax the atoms, and they correct VASP's stress for its cutoff."}, "notes": ["VASP strained the relaxed crystal, in optB86b-vdW."], "structure": {"cell": {"a": 6.894}, "sites": [["La", "4a", 0, 0, 0], ["Pd", "4c", 0.25, 0.25, 0.25], ["Bi", "4b", 0.5, 0.5, 0.5]], "relaxed_in": "optB86b-vdW", "starting_structure": "a calculated one from the Materials Project"}, "values": {"bulk_modulus_in_GPa": 76, "shear_modulus_in_GPa": 34, "Young's_modulus_in_GPa": 88}, "notes_on_the_results": {"notes": ["Elastic constants in GPa (atoms relaxed under strains of about 1%): C₁₁ = 133, C₁₂ = 47.9, C₄₄ = 28.9.", "A polycrystal, by Hill's mean: bulk modulus 76.3 GPa, shear modulus 33.8 GPa, Young's modulus 88.4 GPa, Poisson's ratio 0.31."]}, "run_times": {"this_calculation": ["The learned potential PET-OMat, finite-difference Hessian to precondition DFT's relaxation, 2 runs (3 atoms): 11 s each on 4 vCPUs (Intel Xeon).", "VASP, optB86b-vdW relaxation in a fixed cell for the elastic constants, 2 runs (3 atoms, 15×15×15 k-mesh, 2 steps): 5.1 to 6.7 min each on 16 vCPUs (Intel Xeon).", "Together these used 3.2 vCPU-hours."]}}